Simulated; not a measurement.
{"formula": "NbMnAu2", "space_group": "P4/mmm", "property": "optical response and colour of a metal", "method": {"name": "r²SCAN", "program": "dft", "known_error": "In our tests on 21 metals, its reflectance near 633 nm missed the measured one by 4 percentage points in the median, but by 19 to 28 in copper, TiN and AuAl₂, and in an earlier test by 38 in VN."}, "notes": ["The spectrum is that of independent particles, without local fields or spin–orbit coupling. The free electrons' damping isn't calculated, but taken as 0.1 eV. The transitions between bands are smeared by 0.1 eV, and their lifetimes, which would smooth peaks and dips, are left out.", "A reflectance is a flat surface's at normal incidence, and the colour is that of its mirror reflection in daylight. They and ε are means over polarisations. The film is free-standing and has that mean ε, and the sunlight is AM1.5G. The sphere is far smaller than the wavelength, and a value for a range is a mean over photon energy.", "r²SCAN puts the filled d bands of Au too high, so any transitions from them begin too low, in a true metal by some tenths of an eV. These are the figures of the magnetic order that is given, and can change much with that order. The plasma energy and colour can be far off if the moments are false.", "The lowest plasmon is taken as the first energy at which ε₁ rises through zero with an ε₂ under 2, or under 5 if that zero is sharp. The strongest peak of energy loss can lie far higher. Over 8 eV ε₁ often grazes zero, so the plasmon can be many eV wide, and another zero could have counted. Its energy hasn't been tested against measurement.", "The remaining notes are on the crystal's structure and ground state.", "r²SCAN can give a metal moments that are too large, or that the real one lacks, and can choose the wrong order."], "values": {"unscreened_plasma_energy_of_free_electrons_eV": 5.18, "least_unscreened_plasma_energy_over_polarisations_eV": 2.8, "polarisation_of_plasmon_and_onset": "across c", "lowest_plasmon_eV": 11.95, "interband_onset_eV": null, "reflectance_percent": {"450 nm": 52, "550 nm": 58, "633 nm": 61, "650 nm": 62}, "permittivity_at_633_nm": {"ε1": -5.7, "ε2": 18}, "interband_ε2": {"0.5 eV": 75, "0.75 eV": 44, "1 eV": 40, "1.25 eV": 35, "1.5 eV": 28, "2 eV": 18, "3 eV": 11, "5 eV": 11}, "plasmonic_quality_−ε1/ε2_at_633_nm": 0.32, "colour_CIELAB": {"L*": 81, "a*": -1, "b*": 6, "C*": 6}, "sunlight_absorbed_by_an_opaque_piece_percent": 35, "daylight_through_a_10_nm_film_percent": 25, "width_of_hyperbolic_range_eV": 0.0, "absorption_of_a_small_sphere_in_water_um2_per_um3": {"400 to 700 nm": 18, "700 to 1350 nm": 3.9}, "mean_interband_ε2_from_800_to_2500_nm": 42}, "structure": {"cell": {"a": 2.894, "c": 8.035}, "sites": [["Nb", "1a", 0, 0, 0], ["Mn", "1b", 0, 0, 0.5], ["Au", "2h", 0.5, 0.5, 0.2599]], "relaxed_in": "r²SCAN", "starting_structure": "a calculated one from the Alexandria database"}, "ground_state": {"method": "r²SCAN", "program": "dft", "energy_above_hull_meV_per_atom": 67, "magnetic_order": "antiferromagnetic"}, "notes_on_the_results": {"notes": ["The free electrons' plasma energy is 5.18 eV (6.0 across c and 2.8 along c). The plasmon is given for light polarised across c, where the crystal conducts best. That polarisation's ε₁ first rises through zero at 4.48 eV, but with an ε₂ of 8.5 that is too damped to count as a plasmon. The lowest zero that is sharp, or has little loss, is the plasmon at 11.95 eV.", "Up to 8 eV, the mean ε₂ of the transitions between bands has a local peak of 11 at 5.0 eV. For light polarised across c, the ε₂ of the transitions between bands is already over 1 at 0.3 eV, the lowest energy that is looked at, so no onset is given. A clear window, in which it stays under 1 just above the plasmon, is looked for only where the plasmon lies under 5 eV.", "At 633 nm, by axis, ε is −9.0 + 15i across c and 1.1 + 24i along c. Depending on the polarisation, it reflects 64% across c and 56% along c, a contrast of 8 points.", "The absorption of a small sphere of it in water has no strong, clear peak between 0.5 and 5 eV, but rises to 44 μm² per μm³ by 5 eV. The sphere's plasmon needs ε₁ near −3.5 and a small ε₂.", "From 0.41 eV to 1.18 eV, ε₁ is negative for one polarisation and positive for another, and that is the widest of several such stretches. But to count as hyperbolic it has to be larger in size than ε₂ in both, and no such range is 0.05 eV wide. Within that stretch it comes nearest at 0.72 eV, where ε is −82 + 58i across c and 36 + 40i along c."]}, "run_times": {"this_property": ["r²SCAN single point with independent-particle optics (8 atoms, 800 k-points, 400-point k-mesh for the optics, 130 bands, k·p interpolation between the k-points, spin-polarised): 4.1 min on 4 vCPUs (Intel Xeon)."]}}